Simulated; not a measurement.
{"formula": "SrAu2S2", "space_group": "I4_1/amd", "property": "orbital make-up of the electronic states", "method": {"name": "r²SCAN+rVV10, with Löwdin's projections of the states", "program": "our DFT code", "known_error": "In our tests on 61 crystals, our DFT code and VASP agreed within 0.05 eV on a centre and 1 point on a share nine times in ten, but another choice of orbitals often changes a share by 10 to 60% of itself, and typically moves a centre by 0.1 eV, or by 0.3 for an early metal's d and 0.7 for a metal's p."}, "notes": ["Our DFT code projects the states on free atoms' orbitals, made orthogonal by Löwdin's method, and our own script averages over energy, so counts and shares are approximate.", "A shell's centre is the mean energy of the middle 80% of its filled states, over all its element's atoms, and its marks are the means around their 10% and 90% points. Its count includes its share of the bonds, so a formally empty shell has one too.", "Energies are from the valence-band top, and states are counted down to −12 eV, or −17 for S 3p. A shell may have gaps between its marks, so its centre is a mean and needn't be a level. Weight in a distant band can pull a mark far out, and the centre too.", "The shares of the highest filled and the lowest empty state are means over any states that are degenerate with them. Those within 0.3 eV can differ, since a flatter band nearby can outweigh that state.", "The rest of the states lies in shells that aren't named, such as most elements' outer s, or in no orbital, as between the atoms. Most metals' empty p shells aren't projected on, so their neighbours' counts and shares take in part of that weight.", "The empty d shell of Sr is projected on for the shares, and not for the counts.", "The d shell of Sr is wide enough to take in part of the neighbours' states, so its weight in the filled states can be too high.", "These states are calculated without spin–orbit coupling, which would split Au 5d.", "The remaining notes are on the crystal's structure and ground state.", "The gap in r²SCAN+rVV10 is typically 20 to 30% too narrow, by our tests.", "With spin–orbit coupling a gap in r²SCAN+rVV10 is usually too narrow, so it needn't be nearer the real one than the gap without."], "values": {"filled_shells": {"Au 5d": {"electrons_per_atom": 9.6, "centre_eV": -3.19, "lower_mark_eV": -5.1, "upper_mark_eV": -1.5}, "S 3p": {"electrons_per_atom": 5.0, "centre_eV": -3.1, "lower_mark_eV": -5.8, "upper_mark_eV": -0.9}}, "shares_within_0.3_eV_of_the_valence_band_top_percent": {"Au 5d": 48, "S 3p": 32, "Sr 4d": 3, "the rest": 17}, "shares_within_0.3_eV_of_the_conduction_band_bottom_percent": {"Sr 4d": 64, "S 3p": 4, "Au 5d": 3, "the rest": 28}, "shares_of_the_highest_filled_state_percent": {"Au 5d": 46, "S 3p": 37, "the rest": 17}, "shares_of_the_lowest_empty_state_percent": {"Sr 4d": 68, "Au 5d": 4, "S 3p": 2, "the rest": 26}}, "structure": {"origin_choice": 2, "cell": {"a": 6.139, "c": 12.59}, "sites": [["Sr", "4a", 0, 0.75, 0.125], ["Au", "8d", 0, 0, 0.5], ["S", "8e", 0, 0.25, 0.1123]], "relaxed_in": "r²SCAN+rVV10", "starting_structure": "a calculated one, made by putting other elements into a structure from the Materials Project or the Crystallography Open Database and relaxing it with the learned potential PET-OMat"}, "ground_state": {"method": "r²SCAN+rVV10", "program": "our DFT code", "energy_above_hull_meV_per_atom": 6, "magnetic_order": "none"}, "run_times": {"this_property": ["Our DFT code, r²SCAN+rVV10 single point with density of states, 2 runs (10 atoms, 5×5×5 k-mesh, 10×10×10 k-mesh for the density of states): 16 to 22 s each on 16 vCPUs.", "Of these, the runs added for the analysis of the shells (methods run: r²SCAN+rVV10) used 5.9 vCPU-minutes.", "Of these, the runs added for the analysis of the band edges (methods run: r²SCAN+rVV10) used 4.3 vCPU-minutes.", "A calculation may also rest on runs that weren't added for it."]}}